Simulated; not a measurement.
{"series": "Short-range repulsion between Sb and another atom", "what_changes": "the other atom's element", "about": "These values are gathered from the members' own records, and the series may have further members that aren't given here. A pair of members is compared in the methods that have both. The methods disagree on it if two put it in opposite orders, each by more than any stated margin, and it's otherwise too close to tell if one is within that margin. Signs are counted likewise. A percentage is null where the mean size is within the margin. Agreement between methods doesn't show that they're right.", "quantities": [{"quantity": "the closest approach at 10 eV, in Å", "methods_and_checks": [{"for": ["H", "He", "Li", "Be", "B", "C", "N", "O", "F", "Ne", "Na", "Mg", "Al", "Si", "P", "S", "Cl", "Ar", "K", "Ca", "Sc", "Ti", "V", "Cr", "Mn", "Fe", "Co", "Ni", "Cu", "Zn", "Ga", "Ge", "As", "Se", "Br", "Kr", "Rb", "Sr", "Y", "Zr", "Nb", "Mo", "Ru", "Rh", "Pd", "Ag", "Cd", "In", "Sn", "Sb", "Te", "I", "Xe", "Cs", "Ba", "La", "Lu", "Hf", "Ta", "W", "Re", "Os", "Ir", "Pt", "Au", "Hg", "Tl", "Pb", "Bi"], "about": "All-electron calculations in PySCF, spin-unrestricted, with scalar relativity (spin-free X2C), Gaussian nuclei, density fitting and no spin–orbit coupling. The basis is Dyall's uncontracted all-electron triple-zeta one, to which we added even-tempered diffuse functions, and d and f functions in its gaps. It has no counterpoise correction. Of the functionals, r²SCAN is the main one, and only ωB97M-V has a term for dispersion. At each distance r²SCAN searched the spins and the numbers of filled σ, π, δ and φ orbitals, in the like double-zeta basis, with real orbitals and the symmetry C2v. It moved one electron at a time, tried the neighbouring distances' configurations and orbitals, and tried opposite spins on the two atoms. The other methods ranked up to twelve of its configurations within 2 eV of its lowest, in that basis. Its own lowest few and each of theirs were then run in the triple-zeta basis, where each method gives its lowest. They all start from r²SCAN's orbitals, so they can miss a state that it puts higher or lacks, as where Hartree–Fock would part the two spins further, or slide into another of the same symmetry. No solution's stability was tested, so one may be a saddle point, and too high. For each free atom, up to eight within 2 eV were run in every method. A d-block atom was also run from every high-spin filling of its s and d orbitals, and of their hybrids. Under about 100 eV, Hartree–Fock then made a like search of its own for the pair, and gives the lower of its two results. MP2 and CCSD(T) weren't run on that search's states. The turning point of a head-on collision with that energy in the centre-of-mass frame, by interpolating each method's energies. MP2 and CCSD(T) freeze the inner shells of heavy pairs. Hartree–Fock has no correlation, so it's also tallied apart. Pairs of noble gases missed our check against 26 curves of 14 pairs, which were fitted to the scattering of fast beams between 1954 and 1974, and mostly come from one review (Leonas, Sov. Phys. Usp. 15, 266 (1973)). At the middles of those curves, from 0.4 to 78 eV, r²SCAN's closest approach is off by a mean 5.4% (the mark was 5%, the signed mean is +3.7% and the worst 13%), CCSD(T)'s by 5.4% and the ZBL formula's by 9.7%. In its changes between pairs, of a mean 0.61 Å, r²SCAN is off by 21% (the mark was a third), with the right sign in 219 of the 222 over 0.1 Å. Other pairs are unchecked."}, {"for": ["Tc"], "about": "All-electron calculations in PySCF, spin-unrestricted, with scalar relativity (spin-free X2C), Gaussian nuclei, density fitting and no spin–orbit coupling. The basis is Dyall's uncontracted all-electron triple-zeta one, to which we added even-tempered diffuse functions, and d and f functions in its gaps. It has no counterpoise correction. Of the functionals, r²SCAN is the main one, and only ωB97M-V has a term for dispersion. At each distance r²SCAN searched the spins and the numbers of filled σ, π, δ and φ orbitals, in the like double-zeta basis, with real orbitals and the symmetry C2v. It moved one electron at a time, tried the neighbouring distances' configurations and orbitals, and tried opposite spins on the two atoms. The other methods ranked up to twelve of its configurations within 2 eV of its lowest, in that basis. Its own lowest few and each of theirs were then run in the triple-zeta basis, where each method gives its lowest. They all start from r²SCAN's orbitals, so they can miss a state that it puts higher or lacks, as where Hartree–Fock would part the two spins further, or slide into another of the same symmetry. No solution's stability was tested, so one may be a saddle point, and too high. For each free atom, up to eight within 2 eV were run in every method. A d-block atom was also run from every high-spin filling of its s and d orbitals, and of their hybrids. Under about 100 eV, Hartree–Fock then made a like search of its own for the pair, and gives the lower of its two results. MP2 and CCSD(T) weren't run on that search's states. Since r²SCAN doesn't keep Tc's d⁵s², every method, with MP2 and CCSD(T), was also run under about 15 eV from the free atoms' Hartree–Fock orbitals, with Tc in that state and any spins opposed, and gives its lowest result. The turning point of a head-on collision with that energy in the centre-of-mass frame, by interpolating each method's energies. MP2 and CCSD(T) freeze the inner shells of heavy pairs. Hartree–Fock has no correlation, so it's also tallied apart. Pairs of noble gases missed our check against 26 curves of 14 pairs, which were fitted to the scattering of fast beams between 1954 and 1974, and mostly come from one review (Leonas, Sov. Phys. Usp. 15, 266 (1973)). At the middles of those curves, from 0.4 to 78 eV, r²SCAN's closest approach is off by a mean 5.4% (the mark was 5%, the signed mean is +3.7% and the worst 13%), CCSD(T)'s by 5.4% and the ZBL formula's by 9.7%. In its changes between pairs, of a mean 0.61 Å, r²SCAN is off by 21% (the mark was a third), with the right sign in 219 of the 222 over 0.1 Å. Other pairs are unchecked."}], "members": [{"member": "H", "r²SCAN": 0.984, "LDA": 0.975, "PBE0": 0.986, "ωB97M-V": 0.984, "Hartree–Fock": 1.007, "MP2": 0.986, "CCSD(T)": 0.984}, {"member": "He", "r²SCAN": 1.21, "LDA": 1.185, "PBE0": 1.207, "ωB97M-V": 1.206, "Hartree–Fock": 1.233, "MP2": 1.213, "CCSD(T)": 1.211}, {"member": "Li", "r²SCAN": 1.341, "LDA": 1.302, "PBE0": 1.337, "ωB97M-V": 1.328, "Hartree–Fock": 1.399, "MP2": 1.34, "CCSD(T)": 1.336}, {"member": "Be", "r²SCAN": 1.387, "LDA": 1.358, "PBE0": 1.389, "ωB97M-V": 1.392, "Hartree–Fock": 1.44, "MP2": 1.393, "CCSD(T)": 1.4}, {"member": "B", "r²SCAN": 1.33, "LDA": 1.3, "PBE0": 1.33, "ωB97M-V": 1.333, "Hartree–Fock": 1.391, "MP2": 1.325, "CCSD(T)": 1.332}, {"member": "C", "r²SCAN": 1.311, "LDA": 1.285, "PBE0": 1.31, "ωB97M-V": 1.313, "Hartree–Fock": 1.362, "MP2": 1.309, "CCSD(T)": 1.314}, {"member": "N", "r²SCAN": 1.313, "LDA": 1.284, "PBE0": 1.31, "ωB97M-V": 1.309, "Hartree–Fock": 1.375, "MP2": 1.304, "CCSD(T)": 1.312}, {"member": "O", "r²SCAN": 1.301, "LDA": 1.277, "PBE0": 1.301, "ωB97M-V": 1.301, "Hartree–Fock": 1.345, "MP2": 1.299, "CCSD(T)": 1.304}, {"member": "F", "r²SCAN": 1.321, "LDA": 1.302, "PBE0": 1.321, "ωB97M-V": 1.323, "Hartree–Fock": 1.345, "MP2": 1.321, "CCSD(T)": 1.323}, {"member": "Ne", "r²SCAN": 1.509, "LDA": 1.484, "PBE0": 1.509, "ωB97M-V": 1.507, "Hartree–Fock": 1.533, "MP2": 1.518, "CCSD(T)": 1.513}, {"member": "Na", "r²SCAN": 1.597, "LDA": 1.565, "PBE0": 1.6, "ωB97M-V": 1.592, "Hartree–Fock": 1.646, "MP2": 1.603, "CCSD(T)": 1.597}, {"member": "Mg", "r²SCAN": 1.635, "LDA": 1.607, "PBE0": 1.639, "ωB97M-V": 1.643, "Hartree–Fock": 1.691, "MP2": 1.645, "CCSD(T)": 1.645}, {"member": "Al", "r²SCAN": 1.584, "LDA": 1.553, "PBE0": 1.586, "ωB97M-V": 1.586, "Hartree–Fock": 1.649, "MP2": 1.578, "CCSD(T)": 1.587}, {"member": "Si", "r²SCAN": 1.565, "LDA": 1.537, "PBE0": 1.566, "ωB97M-V": 1.566, "Hartree–Fock": 1.619, "MP2": 1.563, "CCSD(T)": 1.57}, {"member": "P", "r²SCAN": 1.558, "LDA": 1.528, "PBE0": 1.555, "ωB97M-V": 1.552, "Hartree–Fock": 1.61, "MP2": 1.554, "CCSD(T)": 1.559}, {"member": "S", "r²SCAN": 1.566, "LDA": 1.54, "PBE0": 1.565, "ωB97M-V": 1.565, "Hartree–Fock": 1.612, "MP2": 1.568, "CCSD(T)": 1.573}, {"member": "Cl", "r²SCAN": 1.599, "LDA": 1.576, "PBE0": 1.598, "ωB97M-V": 1.601, "Hartree–Fock": 1.635, "MP2": 1.602, "CCSD(T)": 1.606}, {"member": "Ar", "r²SCAN": 1.758, "LDA": 1.723, "PBE0": 1.756, "ωB97M-V": 1.758, "Hartree–Fock": 1.808, "MP2": 1.766, "CCSD(T)": 1.768}, {"member": "K", "r²SCAN": 1.759, "LDA": 1.72, "PBE0": 1.76, "ωB97M-V": 1.76, "Hartree–Fock": 1.846, "MP2": 1.771, "CCSD(T)": 1.775}, {"member": "Ca", "r²SCAN": 1.741, "LDA": 1.707, "PBE0": 1.751, "ωB97M-V": 1.762, "Hartree–Fock": 1.843, "MP2": 1.768, "CCSD(T)": 1.777}, {"member": "Sc", "r²SCAN": 1.697, "LDA": 1.656, "PBE0": 1.702, "ωB97M-V": 1.71, "Hartree–Fock": 1.789, "MP2": 1.701, "CCSD(T)": 1.713}, {"member": "Ti", "r²SCAN": 1.667, "LDA": 1.627, "PBE0": 1.671, "ωB97M-V": 1.684, "Hartree–Fock": 1.768, "MP2": 1.673, "CCSD(T)": 1.685}, {"member": "V", "r²SCAN": 1.649, "LDA": 1.611, "PBE0": 1.655, "ωB97M-V": 1.66, "Hartree–Fock": 1.755, "MP2": 1.65, "CCSD(T)": 1.657}, {"member": "Cr", "r²SCAN": 1.657, "LDA": 1.615, "PBE0": 1.662, "ωB97M-V": 1.661, "Hartree–Fock": 1.743, "MP2": 1.67, "CCSD(T)": 1.656}, {"member": "Mn", "r²SCAN": 1.645, "LDA": 1.598, "PBE0": 1.658, "ωB97M-V": 1.666, "Hartree–Fock": 1.756, "MP2": 1.682, "CCSD(T)": 1.676}, {"member": "Fe", "r²SCAN": 1.605, "LDA": 1.56, "PBE0": 1.62, "ωB97M-V": 1.624, "Hartree–Fock": 1.719, "MP2": 1.636, "CCSD(T)": 1.626}, {"member": "Co", "r²SCAN": 1.582, "LDA": 1.532, "PBE0": 1.596, "ωB97M-V": 1.602, "Hartree–Fock": 1.707, "MP2": 1.523, "CCSD(T)": 1.59}, {"member": "Ni", "r²SCAN": 1.56, "LDA": 1.524, "PBE0": 1.571, "ωB97M-V": 1.576, "Hartree–Fock": 1.674, "MP2": 1.533, "CCSD(T)": 1.568}, {"member": "Cu", "r²SCAN": 1.567, "LDA": 1.546, "PBE0": 1.577, "ωB97M-V": 1.579, "Hartree–Fock": 1.632, "MP2": 1.57, "CCSD(T)": 1.576}, {"member": "Zn", "r²SCAN": 1.632, "LDA": 1.608, "PBE0": 1.64, "ωB97M-V": 1.644, "Hartree–Fock": 1.691, "MP2": 1.633, "CCSD(T)": 1.641}, {"member": "Ga", "r²SCAN": 1.615, "LDA": 1.585, "PBE0": 1.621, "ωB97M-V": 1.624, "Hartree–Fock": 1.685, "MP2": 1.609, "CCSD(T)": 1.619}, {"member": "Ge", "r²SCAN": 1.616, "LDA": 1.589, "PBE0": 1.62, "ωB97M-V": 1.622, "Hartree–Fock": 1.674, "MP2": 1.614, "CCSD(T)": 1.622}, {"member": "As", "r²SCAN": 1.627, "LDA": 1.596, "PBE0": 1.627, "ωB97M-V": 1.626, "Hartree–Fock": 1.683, "MP2": 1.624, "CCSD(T)": 1.63}, {"member": "Se", "r²SCAN": 1.654, "LDA": 1.627, "PBE0": 1.654, "ωB97M-V": 1.655, "Hartree–Fock": 1.703, "MP2": 1.652, "CCSD(T)": 1.659}, {"member": "Br", "r²SCAN": 1.701, "LDA": 1.677, "PBE0": 1.701, "ωB97M-V": 1.704, "Hartree–Fock": 1.74, "MP2": 1.706, "CCSD(T)": 1.711}, {"member": "Kr", "r²SCAN": 1.861, "LDA": 1.824, "PBE0": 1.857, "ωB97M-V": 1.859, "Hartree–Fock": 1.912, "MP2": 1.869, "CCSD(T)": 1.872}, {"member": "Rb", "r²SCAN": 1.858, "LDA": 1.82, "PBE0": 1.856, "ωB97M-V": 1.856, "Hartree–Fock": 1.937, "MP2": 1.865, "CCSD(T)": 1.872}, {"member": "Sr", "r²SCAN": 1.852, "LDA": 1.82, "PBE0": 1.857, "ωB97M-V": 1.868, "Hartree–Fock": 1.938, "MP2": 1.872, "CCSD(T)": 1.881}, {"member": "Y", "r²SCAN": 1.81, "LDA": 1.772, "PBE0": 1.809, "ωB97M-V": 1.817, "Hartree–Fock": 1.883, "MP2": 1.809, "CCSD(T)": 1.821}, {"member": "Zr", "r²SCAN": 1.778, "LDA": 1.741, "PBE0": 1.776, "ωB97M-V": 1.786, "Hartree–Fock": 1.85, "MP2": 1.777, "CCSD(T)": 1.788}, {"member": "Nb", "r²SCAN": 1.757, "LDA": 1.722, "PBE0": 1.758, "ωB97M-V": 1.762, "Hartree–Fock": 1.838, "MP2": 1.747, "CCSD(T)": 1.759}, {"member": "Mo", "r²SCAN": 1.756, "LDA": 1.714, "PBE0": 1.756, "ωB97M-V": 1.758, "Hartree–Fock": 1.853, "MP2": 1.755, "CCSD(T)": 1.757}, {"member": "Tc", "r²SCAN": 1.725, "LDA": 1.683, "PBE0": 1.724, "ωB97M-V": 1.728, "Hartree–Fock": 1.83, "MP2": 1.725, "CCSD(T)": 1.732}, {"member": "Ru", "r²SCAN": 1.697, "LDA": 1.654, "PBE0": 1.7, "ωB97M-V": 1.699, "Hartree–Fock": 1.795, "MP2": 1.678, "CCSD(T)": 1.693}, {"member": "Rh", "r²SCAN": 1.674, "LDA": 1.635, "PBE0": 1.678, "ωB97M-V": 1.68, "Hartree–Fock": 1.766, "MP2": 1.645, "CCSD(T)": 1.671}, {"member": "Pd", "r²SCAN": 1.686, "LDA": 1.661, "PBE0": 1.694, "ωB97M-V": 1.703, "Hartree–Fock": 1.736, "MP2": 1.68, "CCSD(T)": 1.69}, {"member": "Ag", "r²SCAN": 1.719, "LDA": 1.694, "PBE0": 1.726, "ωB97M-V": 1.729, "Hartree–Fock": 1.778, "MP2": 1.712, "CCSD(T)": 1.723}, {"member": "Cd", "r²SCAN": 1.779, "LDA": 1.75, "PBE0": 1.783, "ωB97M-V": 1.786, "Hartree–Fock": 1.837, "MP2": 1.776, "CCSD(T)": 1.786}, {"member": "In", "r²SCAN": 1.759, "LDA": 1.725, "PBE0": 1.762, "ωB97M-V": 1.765, "Hartree–Fock": 1.827, "MP2": 1.748, "CCSD(T)": 1.761}, {"member": "Sn", "r²SCAN": 1.758, "LDA": 1.726, "PBE0": 1.759, "ωB97M-V": 1.761, "Hartree–Fock": 1.817, "MP2": 1.752, "CCSD(T)": 1.761}, {"member": "Sb", "r²SCAN": 1.77, "LDA": 1.733, "PBE0": 1.767, "ωB97M-V": 1.766, "Hartree–Fock": 1.828, "MP2": 1.764, "CCSD(T)": 1.77}, {"member": "Te", "r²SCAN": 1.8, "LDA": 1.766, "PBE0": 1.797, "ωB97M-V": 1.799, "Hartree–Fock": 1.851, "MP2": 1.794, "CCSD(T)": 1.803}, {"member": "I", "r²SCAN": 1.846, "LDA": 1.817, "PBE0": 1.844, "ωB97M-V": 1.848, "Hartree–Fock": 1.89, "MP2": 1.842, "CCSD(T)": 1.852}, {"member": "Xe", "r²SCAN": 1.982, "LDA": 1.943, "PBE0": 1.977, "ωB97M-V": 1.981, "Hartree–Fock": 2.041, "MP2": 1.984, "CCSD(T)": 1.992}, {"member": "Cs", "r²SCAN": 1.95, "LDA": 1.913, "PBE0": 1.948, "ωB97M-V": 1.95, "Hartree–Fock": 2.032, "MP2": 1.958, "CCSD(T)": 1.966}, {"member": "Ba", "r²SCAN": 1.932, "LDA": 1.904, "PBE0": 1.937, "ωB97M-V": 1.948, "Hartree–Fock": 2.017, "MP2": 1.956, "CCSD(T)": 1.964}, {"member": "La", "r²SCAN": 1.892, "LDA": 1.854, "PBE0": 1.891, "ωB97M-V": 1.896, "Hartree–Fock": 1.969, "MP2": 1.899, "CCSD(T)": 1.911}, {"member": "Lu", "r²SCAN": 1.785, "LDA": 1.75, "PBE0": 1.789, "ωB97M-V": 1.794, "Hartree–Fock": 1.864, "MP2": 1.772, "CCSD(T)": 1.791}, {"member": "Hf", "r²SCAN": 1.779, "LDA": 1.741, "PBE0": 1.78, "ωB97M-V": 1.785, "Hartree–Fock": 1.856, "MP2": 1.769, "CCSD(T)": 1.784}, {"member": "Ta", "r²SCAN": 1.763, "LDA": 1.731, "PBE0": 1.767, "ωB97M-V": 1.776, "Hartree–Fock": 1.844, "MP2": 1.754, "CCSD(T)": 1.769}, {"member": "W", "r²SCAN": 1.76, "LDA": 1.722, "PBE0": 1.761, "ωB97M-V": 1.762, "Hartree–Fock": 1.85, "MP2": 1.749, "CCSD(T)": 1.757}, {"member": "Re", "r²SCAN": 1.752, "LDA": 1.716, "PBE0": 1.756, "ωB97M-V": 1.764, "Hartree–Fock": 1.854, "MP2": 1.745, "CCSD(T)": 1.76}, {"member": "Os", "r²SCAN": 1.721, "LDA": 1.686, "PBE0": 1.724, "ωB97M-V": 1.732, "Hartree–Fock": 1.815, "MP2": 1.714, "CCSD(T)": 1.725}, {"member": "Ir", "r²SCAN": 1.697, "LDA": 1.662, "PBE0": 1.7, "ωB97M-V": 1.706, "Hartree–Fock": 1.792, "MP2": 1.681, "CCSD(T)": 1.7}, {"member": "Pt", "r²SCAN": 1.701, "LDA": 1.674, "PBE0": 1.706, "ωB97M-V": 1.711, "Hartree–Fock": 1.771, "MP2": 1.693, "CCSD(T)": 1.706}, {"member": "Au", "r²SCAN": 1.739, "LDA": 1.716, "PBE0": 1.745, "ωB97M-V": 1.751, "Hartree–Fock": 1.793, "MP2": 1.736, "CCSD(T)": 1.747}, {"member": "Hg", "r²SCAN": 1.823, "LDA": 1.794, "PBE0": 1.827, "ωB97M-V": 1.828, "Hartree–Fock": 1.877, "MP2": 1.82, "CCSD(T)": 1.831}, {"member": "Tl", "r²SCAN": 1.809, "LDA": 1.774, "PBE0": 1.81, "ωB97M-V": 1.813, "Hartree–Fock": 1.874, "MP2": 1.797, "CCSD(T)": 1.81}, {"member": "Pb", "r²SCAN": 1.81, "LDA": 1.777, "PBE0": 1.81, "ωB97M-V": 1.812, "Hartree–Fock": 1.868, "MP2": 1.803, "CCSD(T)": 1.812}, {"member": "Bi", "r²SCAN": 1.826, "LDA": 1.787, "PBE0": 1.821, "ωB97M-V": 1.821, "Hartree–Fock": 1.885, "MP2": 1.817, "CCSD(T)": 1.825}], "agreement": {"margin": 0.005, "all methods but Hartree–Fock": {"on_each_member's_sign": {"agree": 70, "disagree": 0}, "on_each_pair's_order": {"agree": 2258, "disagree": 54, "too_close_to_tell": 103}}, "all methods": {"on_each_member's_sign": {"agree": 70, "disagree": 0}, "on_each_pair's_order": {"agree": 2191, "disagree": 126, "too_close_to_tell": 98}}, "LDA against r²SCAN": {"on_each_member's_sign": {"agree": 70, "disagree": 0}, "on_each_pair's_order": {"agree": 2322, "disagree": 7, "too_close_to_tell": 86}, "mean_difference": -0.0327, "mean_absolute_difference_as_percent_of_the_mean_size": 2.0, "mean_absolute_difference_in_changes_between_members_as_percent_of_their_mean_size": 4.1}, "PBE0 against r²SCAN": {"on_each_member's_sign": {"agree": 70, "disagree": 0}, "on_each_pair's_order": {"agree": 2333, "disagree": 1, "too_close_to_tell": 81}, "mean_difference": 0.0022, "mean_absolute_difference_as_percent_of_the_mean_size": 0.2, "mean_absolute_difference_in_changes_between_members_as_percent_of_their_mean_size": 2.5}, "ωB97M-V against r²SCAN": {"on_each_member's_sign": {"agree": 70, "disagree": 0}, "on_each_pair's_order": {"agree": 2308, "disagree": 7, "too_close_to_tell": 100}, "mean_difference": 0.00527, "mean_absolute_difference_as_percent_of_the_mean_size": 0.4, "mean_absolute_difference_in_changes_between_members_as_percent_of_their_mean_size": 4.2}, "MP2 against r²SCAN": {"on_each_member's_sign": {"agree": 70, "disagree": 0}, "on_each_pair's_order": {"agree": 2294, "disagree": 24, "too_close_to_tell": 97}, "mean_difference": -0.00129, "mean_absolute_difference_as_percent_of_the_mean_size": 0.5, "mean_absolute_difference_in_changes_between_members_as_percent_of_their_mean_size": 6.9}, "CCSD(T) against r²SCAN": {"on_each_member's_sign": {"agree": 70, "disagree": 0}, "on_each_pair's_order": {"agree": 2318, "disagree": 15, "too_close_to_tell": 82}, "mean_difference": 0.00726, "mean_absolute_difference_as_percent_of_the_mean_size": 0.5, "mean_absolute_difference_in_changes_between_members_as_percent_of_their_mean_size": 4.3}, "Hartree–Fock against r²SCAN": {"on_each_member's_sign": {"agree": 70, "disagree": 0}, "on_each_pair's_order": {"agree": 2245, "disagree": 66, "too_close_to_tell": 104}, "mean_difference": 0.069, "mean_absolute_difference_as_percent_of_the_mean_size": 4.1, "mean_absolute_difference_in_changes_between_members_as_percent_of_their_mean_size": 13.8}}}, {"quantity": "the closest approach at 100 eV, in Å", "methods_and_checks": [{"for": ["H", "He", "Li", "Be", "B", "C", "N", "O", "F", "Ne", "Na", "Mg", "Al", "Si", "P", "S", "Cl", "Ar", "K", "Ca", "Sc", "Ti", "V", "Cr", "Mn", "Fe", "Co", "Ni", "Cu", "Zn", "Ga", "Ge", "As", "Se", "Br", "Kr", "Rb", "Sr", "Y", "Zr", "Nb", "Mo", "Ru", "Rh", "Pd", "Ag", "Cd", "In", "Sn", "Sb", "Te", "I", "Xe", "Cs", "Ba", "La", "Lu", "Hf", "Ta", "W", "Re", "Os", "Ir", "Pt", "Au", "Hg", "Tl", "Pb", "Bi"], "about": "All-electron calculations in PySCF, spin-unrestricted, with scalar relativity (spin-free X2C), Gaussian nuclei, density fitting and no spin–orbit coupling. The basis is Dyall's uncontracted all-electron triple-zeta one, to which we added even-tempered diffuse functions, and d and f functions in its gaps. It has no counterpoise correction. Of the functionals, r²SCAN is the main one, and only ωB97M-V has a term for dispersion. At each distance r²SCAN searched the spins and the numbers of filled σ, π, δ and φ orbitals, in the like double-zeta basis, with real orbitals and the symmetry C2v. It moved one electron at a time, tried the neighbouring distances' configurations and orbitals, and tried opposite spins on the two atoms. The other methods ranked up to twelve of its configurations within 2 eV of its lowest, in that basis. Its own lowest few and each of theirs were then run in the triple-zeta basis, where each method gives its lowest. They all start from r²SCAN's orbitals, so they can miss a state that it puts higher or lacks, as where Hartree–Fock would part the two spins further, or slide into another of the same symmetry. No solution's stability was tested, so one may be a saddle point, and too high. For each free atom, up to eight within 2 eV were run in every method. A d-block atom was also run from every high-spin filling of its s and d orbitals, and of their hybrids. Under about 100 eV, Hartree–Fock then made a like search of its own for the pair, and gives the lower of its two results. MP2 and CCSD(T) weren't run on that search's states. The turning point of a head-on collision with that energy in the centre-of-mass frame, by interpolating each method's energies. MP2 and CCSD(T) freeze the inner shells of heavy pairs. Hartree–Fock has no correlation, so it's also tallied apart. Pairs of noble gases missed our check against 26 curves of 14 pairs, which were fitted to the scattering of fast beams between 1954 and 1974, and mostly come from one review (Leonas, Sov. Phys. Usp. 15, 266 (1973)). At the middles of those curves, from 0.4 to 78 eV, r²SCAN's closest approach is off by a mean 5.4% (the mark was 5%, the signed mean is +3.7% and the worst 13%), CCSD(T)'s by 5.4% and the ZBL formula's by 9.7%. In its changes between pairs, of a mean 0.61 Å, r²SCAN is off by 21% (the mark was a third), with the right sign in 219 of the 222 over 0.1 Å. Other pairs are unchecked."}, {"for": ["Tc"], "about": "All-electron calculations in PySCF, spin-unrestricted, with scalar relativity (spin-free X2C), Gaussian nuclei, density fitting and no spin–orbit coupling. The basis is Dyall's uncontracted all-electron triple-zeta one, to which we added even-tempered diffuse functions, and d and f functions in its gaps. It has no counterpoise correction. Of the functionals, r²SCAN is the main one, and only ωB97M-V has a term for dispersion. At each distance r²SCAN searched the spins and the numbers of filled σ, π, δ and φ orbitals, in the like double-zeta basis, with real orbitals and the symmetry C2v. It moved one electron at a time, tried the neighbouring distances' configurations and orbitals, and tried opposite spins on the two atoms. The other methods ranked up to twelve of its configurations within 2 eV of its lowest, in that basis. Its own lowest few and each of theirs were then run in the triple-zeta basis, where each method gives its lowest. They all start from r²SCAN's orbitals, so they can miss a state that it puts higher or lacks, as where Hartree–Fock would part the two spins further, or slide into another of the same symmetry. No solution's stability was tested, so one may be a saddle point, and too high. For each free atom, up to eight within 2 eV were run in every method. A d-block atom was also run from every high-spin filling of its s and d orbitals, and of their hybrids. Under about 100 eV, Hartree–Fock then made a like search of its own for the pair, and gives the lower of its two results. MP2 and CCSD(T) weren't run on that search's states. Since r²SCAN doesn't keep Tc's d⁵s², every method, with MP2 and CCSD(T), was also run under about 15 eV from the free atoms' Hartree–Fock orbitals, with Tc in that state and any spins opposed, and gives its lowest result. The turning point of a head-on collision with that energy in the centre-of-mass frame, by interpolating each method's energies. MP2 and CCSD(T) freeze the inner shells of heavy pairs. Hartree–Fock has no correlation, so it's also tallied apart. Pairs of noble gases missed our check against 26 curves of 14 pairs, which were fitted to the scattering of fast beams between 1954 and 1974, and mostly come from one review (Leonas, Sov. Phys. Usp. 15, 266 (1973)). At the middles of those curves, from 0.4 to 78 eV, r²SCAN's closest approach is off by a mean 5.4% (the mark was 5%, the signed mean is +3.7% and the worst 13%), CCSD(T)'s by 5.4% and the ZBL formula's by 9.7%. In its changes between pairs, of a mean 0.61 Å, r²SCAN is off by 21% (the mark was a third), with the right sign in 219 of the 222 over 0.1 Å. Other pairs are unchecked."}], "members": [{"member": "H", "r²SCAN": 0.534, "LDA": 0.533, "PBE0": 0.534, "ωB97M-V": 0.534, "Hartree–Fock": 0.536, "MP2": 0.534, "CCSD(T)": 0.534}, {"member": "He", "r²SCAN": 0.681, "LDA": 0.677, "PBE0": 0.681, "ωB97M-V": 0.681, "Hartree–Fock": 0.686, "MP2": 0.681, "CCSD(T)": 0.681}, {"member": "Li", "r²SCAN": 0.762, "LDA": 0.756, "PBE0": 0.761, "ωB97M-V": 0.761, "Hartree–Fock": 0.768, "MP2": 0.761, "CCSD(T)": 0.762}, {"member": "Be", "r²SCAN": 0.809, "LDA": 0.804, "PBE0": 0.809, "ωB97M-V": 0.809, "Hartree–Fock": 0.815, "MP2": 0.809, "CCSD(T)": 0.81}, {"member": "B", "r²SCAN": 0.834, "LDA": 0.828, "PBE0": 0.834, "ωB97M-V": 0.834, "Hartree–Fock": 0.841, "MP2": 0.833, "CCSD(T)": 0.834}, {"member": "C", "r²SCAN": 0.868, "LDA": 0.861, "PBE0": 0.867, "ωB97M-V": 0.868, "Hartree–Fock": 0.877, "MP2": 0.867, "CCSD(T)": 0.869}, {"member": "N", "r²SCAN": 0.897, "LDA": 0.89, "PBE0": 0.896, "ωB97M-V": 0.897, "Hartree–Fock": 0.907, "MP2": 0.898, "CCSD(T)": 0.899}, {"member": "O", "r²SCAN": 0.917, "LDA": 0.91, "PBE0": 0.917, "ωB97M-V": 0.919, "Hartree–Fock": 0.927, "MP2": 0.918, "CCSD(T)": 0.919}, {"member": "F", "r²SCAN": 0.942, "LDA": 0.936, "PBE0": 0.941, "ωB97M-V": 0.943, "Hartree–Fock": 0.949, "MP2": 0.942, "CCSD(T)": 0.943}, {"member": "Ne", "r²SCAN": 0.977, "LDA": 0.972, "PBE0": 0.977, "ωB97M-V": 0.978, "Hartree–Fock": 0.982, "MP2": 0.978, "CCSD(T)": 0.978}, {"member": "Na", "r²SCAN": 0.996, "LDA": 0.99, "PBE0": 0.995, "ωB97M-V": 0.996, "Hartree–Fock": 1.002, "MP2": 0.996, "CCSD(T)": 0.996}, {"member": "Mg", "r²SCAN": 1.012, "LDA": 1.007, "PBE0": 1.013, "ωB97M-V": 1.014, "Hartree–Fock": 1.019, "MP2": 1.013, "CCSD(T)": 1.013}, {"member": "Al", "r²SCAN": 1.02, "LDA": 1.014, "PBE0": 1.02, "ωB97M-V": 1.021, "Hartree–Fock": 1.028, "MP2": 1.019, "CCSD(T)": 1.02}, {"member": "Si", "r²SCAN": 1.036, "LDA": 1.029, "PBE0": 1.036, "ωB97M-V": 1.036, "Hartree–Fock": 1.044, "MP2": 1.035, "CCSD(T)": 1.036}, {"member": "P", "r²SCAN": 1.055, "LDA": 1.047, "PBE0": 1.054, "ωB97M-V": 1.054, "Hartree–Fock": 1.064, "MP2": 1.053, "CCSD(T)": 1.055}, {"member": "S", "r²SCAN": 1.074, "LDA": 1.066, "PBE0": 1.074, "ωB97M-V": 1.074, "Hartree–Fock": 1.084, "MP2": 1.074, "CCSD(T)": 1.076}, {"member": "Cl", "r²SCAN": 1.096, "LDA": 1.089, "PBE0": 1.096, "ωB97M-V": 1.097, "Hartree–Fock": 1.106, "MP2": 1.097, "CCSD(T)": 1.098}, {"member": "Ar", "r²SCAN": 1.13, "LDA": 1.121, "PBE0": 1.129, "ωB97M-V": 1.131, "Hartree–Fock": 1.14, "MP2": 1.13, "CCSD(T)": 1.132}, {"member": "K", "r²SCAN": 1.139, "LDA": 1.13, "PBE0": 1.139, "ωB97M-V": 1.14, "Hartree–Fock": 1.153, "MP2": 1.14, "CCSD(T)": 1.142}, {"member": "Ca", "r²SCAN": 1.141, "LDA": 1.133, "PBE0": 1.142, "ωB97M-V": 1.144, "Hartree–Fock": 1.158, "MP2": 1.145, "CCSD(T)": 1.147}, {"member": "Sc", "r²SCAN": 1.134, "LDA": 1.125, "PBE0": 1.134, "ωB97M-V": 1.137, "Hartree–Fock": 1.151, "MP2": 1.136, "CCSD(T)": 1.139}, {"member": "Ti", "r²SCAN": 1.129, "LDA": 1.12, "PBE0": 1.129, "ωB97M-V": 1.131, "Hartree–Fock": 1.147, "MP2": 1.129, "CCSD(T)": 1.132}, {"member": "V", "r²SCAN": 1.126, "LDA": 1.116, "PBE0": 1.126, "ωB97M-V": 1.126, "Hartree–Fock": 1.141, "MP2": 1.123, "CCSD(T)": 1.127}, {"member": "Cr", "r²SCAN": 1.124, "LDA": 1.114, "PBE0": 1.124, "ωB97M-V": 1.125, "Hartree–Fock": 1.14, "MP2": 1.124, "CCSD(T)": 1.126}, {"member": "Mn", "r²SCAN": 1.117, "LDA": 1.107, "PBE0": 1.119, "ωB97M-V": 1.12, "Hartree–Fock": 1.139, "MP2": 1.117, "CCSD(T)": 1.124}, {"member": "Fe", "r²SCAN": 1.106, "LDA": 1.098, "PBE0": 1.108, "ωB97M-V": 1.109, "Hartree–Fock": 1.127, "MP2": 1.108, "CCSD(T)": 1.111}, {"member": "Co", "r²SCAN": 1.099, "LDA": 1.091, "PBE0": 1.1, "ωB97M-V": 1.102, "Hartree–Fock": 1.118, "MP2": 1.098, "CCSD(T)": 1.102}, {"member": "Ni", "r²SCAN": 1.095, "LDA": 1.089, "PBE0": 1.096, "ωB97M-V": 1.098, "Hartree–Fock": 1.11, "MP2": 1.095, "CCSD(T)": 1.098}, {"member": "Cu", "r²SCAN": 1.099, "LDA": 1.095, "PBE0": 1.1, "ωB97M-V": 1.102, "Hartree–Fock": 1.106, "MP2": 1.1, "CCSD(T)": 1.101}, {"member": "Zn", "r²SCAN": 1.11, "LDA": 1.105, "PBE0": 1.111, "ωB97M-V": 1.112, "Hartree–Fock": 1.116, "MP2": 1.11, "CCSD(T)": 1.111}, {"member": "Ga", "r²SCAN": 1.112, "LDA": 1.107, "PBE0": 1.113, "ωB97M-V": 1.114, "Hartree–Fock": 1.12, "MP2": 1.111, "CCSD(T)": 1.113}, {"member": "Ge", "r²SCAN": 1.125, "LDA": 1.12, "PBE0": 1.126, "ωB97M-V": 1.127, "Hartree–Fock": 1.134, "MP2": 1.125, "CCSD(T)": 1.126}, {"member": "As", "r²SCAN": 1.142, "LDA": 1.134, "PBE0": 1.141, "ωB97M-V": 1.142, "Hartree–Fock": 1.151, "MP2": 1.14, "CCSD(T)": 1.142}, {"member": "Se", "r²SCAN": 1.159, "LDA": 1.152, "PBE0": 1.159, "ωB97M-V": 1.16, "Hartree–Fock": 1.168, "MP2": 1.158, "CCSD(T)": 1.16}, {"member": "Br", "r²SCAN": 1.18, "LDA": 1.173, "PBE0": 1.18, "ωB97M-V": 1.181, "Hartree–Fock": 1.189, "MP2": 1.182, "CCSD(T)": 1.183}, {"member": "Kr", "r²SCAN": 1.212, "LDA": 1.204, "PBE0": 1.212, "ωB97M-V": 1.213, "Hartree–Fock": 1.221, "MP2": 1.213, "CCSD(T)": 1.215}, {"member": "Rb", "r²SCAN": 1.223, "LDA": 1.215, "PBE0": 1.222, "ωB97M-V": 1.223, "Hartree–Fock": 1.235, "MP2": 1.223, "CCSD(T)": 1.225}, {"member": "Sr", "r²SCAN": 1.231, "LDA": 1.223, "PBE0": 1.231, "ωB97M-V": 1.233, "Hartree–Fock": 1.244, "MP2": 1.233, "CCSD(T)": 1.235}, {"member": "Y", "r²SCAN": 1.229, "LDA": 1.22, "PBE0": 1.228, "ωB97M-V": 1.23, "Hartree–Fock": 1.242, "MP2": 1.229, "CCSD(T)": 1.232}, {"member": "Zr", "r²SCAN": 1.226, "LDA": 1.217, "PBE0": 1.225, "ωB97M-V": 1.227, "Hartree–Fock": 1.239, "MP2": 1.225, "CCSD(T)": 1.229}, {"member": "Nb", "r²SCAN": 1.225, "LDA": 1.215, "PBE0": 1.224, "ωB97M-V": 1.224, "Hartree–Fock": 1.24, "MP2": 1.221, "CCSD(T)": 1.225}, {"member": "Mo", "r²SCAN": 1.225, "LDA": 1.214, "PBE0": 1.224, "ωB97M-V": 1.224, "Hartree–Fock": 1.243, "MP2": 1.222, "CCSD(T)": 1.225}, {"member": "Tc", "r²SCAN": 1.221, "LDA": 1.21, "PBE0": 1.22, "ωB97M-V": 1.222, "Hartree–Fock": 1.239, "MP2": 1.219, "CCSD(T)": 1.223}, {"member": "Ru", "r²SCAN": 1.219, "LDA": 1.21, "PBE0": 1.219, "ωB97M-V": 1.219, "Hartree–Fock": 1.233, "MP2": 1.217, "CCSD(T)": 1.221}, {"member": "Rh", "r²SCAN": 1.218, "LDA": 1.21, "PBE0": 1.218, "ωB97M-V": 1.219, "Hartree–Fock": 1.232, "MP2": 1.216, "CCSD(T)": 1.22}, {"member": "Pd", "r²SCAN": 1.222, "LDA": 1.216, "PBE0": 1.222, "ωB97M-V": 1.224, "Hartree–Fock": 1.232, "MP2": 1.222, "CCSD(T)": 1.224}, {"member": "Ag", "r²SCAN": 1.229, "LDA": 1.223, "PBE0": 1.229, "ωB97M-V": 1.231, "Hartree–Fock": 1.238, "MP2": 1.228, "CCSD(T)": 1.23}, {"member": "Cd", "r²SCAN": 1.236, "LDA": 1.23, "PBE0": 1.236, "ωB97M-V": 1.237, "Hartree–Fock": 1.245, "MP2": 1.236, "CCSD(T)": 1.238}, {"member": "In", "r²SCAN": 1.234, "LDA": 1.227, "PBE0": 1.234, "ωB97M-V": 1.236, "Hartree–Fock": 1.244, "MP2": 1.233, "CCSD(T)": 1.235}, {"member": "Sn", "r²SCAN": 1.242, "LDA": 1.235, "PBE0": 1.242, "ωB97M-V": 1.243, "Hartree–Fock": 1.252, "MP2": 1.241, "CCSD(T)": 1.243}, {"member": "Sb", "r²SCAN": 1.253, "LDA": 1.244, "PBE0": 1.252, "ωB97M-V": 1.253, "Hartree–Fock": 1.263, "MP2": 1.251, "CCSD(T)": 1.253}, {"member": "Te", "r²SCAN": 1.265, "LDA": 1.257, "PBE0": 1.264, "ωB97M-V": 1.266, "Hartree–Fock": 1.275, "MP2": 1.264, "CCSD(T)": 1.266}, {"member": "I", "r²SCAN": 1.281, "LDA": 1.273, "PBE0": 1.281, "ωB97M-V": 1.282, "Hartree–Fock": 1.291, "MP2": 1.28, "CCSD(T)": 1.282}, {"member": "Xe", "r²SCAN": 1.307, "LDA": 1.298, "PBE0": 1.306, "ωB97M-V": 1.307, "Hartree–Fock": 1.317, "MP2": 1.306, "CCSD(T)": 1.308}, {"member": "Cs", "r²SCAN": 1.311, "LDA": 1.302, "PBE0": 1.31, "ωB97M-V": 1.312, "Hartree–Fock": 1.324, "MP2": 1.313, "CCSD(T)": 1.315}, {"member": "Ba", "r²SCAN": 1.313, "LDA": 1.305, "PBE0": 1.313, "ωB97M-V": 1.316, "Hartree–Fock": 1.329, "MP2": 1.317, "CCSD(T)": 1.319}, {"member": "La", "r²SCAN": 1.304, "LDA": 1.294, "PBE0": 1.304, "ωB97M-V": 1.306, "Hartree–Fock": 1.324, "MP2": 1.31, "CCSD(T)": 1.313}, {"member": "Lu", "r²SCAN": 1.243, "LDA": 1.236, "PBE0": 1.244, "ωB97M-V": 1.246, "Hartree–Fock": 1.256, "MP2": 1.242, "CCSD(T)": 1.246}, {"member": "Hf", "r²SCAN": 1.246, "LDA": 1.238, "PBE0": 1.246, "ωB97M-V": 1.249, "Hartree–Fock": 1.259, "MP2": 1.245, "CCSD(T)": 1.249}, {"member": "Ta", "r²SCAN": 1.249, "LDA": 1.241, "PBE0": 1.25, "ωB97M-V": 1.251, "Hartree–Fock": 1.263, "MP2": 1.247, "CCSD(T)": 1.251}, {"member": "W", "r²SCAN": 1.253, "LDA": 1.243, "PBE0": 1.253, "ωB97M-V": 1.253, "Hartree–Fock": 1.271, "MP2": 1.25, "CCSD(T)": 1.253}, {"member": "Re", "r²SCAN": 1.254, "LDA": 1.244, "PBE0": 1.254, "ωB97M-V": 1.256, "Hartree–Fock": 1.273, "MP2": 1.25, "CCSD(T)": 1.255}, {"member": "Os", "r²SCAN": 1.255, "LDA": 1.246, "PBE0": 1.255, "ωB97M-V": 1.257, "Hartree–Fock": 1.271, "MP2": 1.252, "CCSD(T)": 1.257}, {"member": "Ir", "r²SCAN": 1.258, "LDA": 1.25, "PBE0": 1.258, "ωB97M-V": 1.26, "Hartree–Fock": 1.272, "MP2": 1.259, "CCSD(T)": 1.262}, {"member": "Pt", "r²SCAN": 1.263, "LDA": 1.256, "PBE0": 1.264, "ωB97M-V": 1.265, "Hartree–Fock": 1.274, "MP2": 1.264, "CCSD(T)": 1.266}, {"member": "Au", "r²SCAN": 1.274, "LDA": 1.267, "PBE0": 1.274, "ωB97M-V": 1.276, "Hartree–Fock": 1.284, "MP2": 1.274, "CCSD(T)": 1.277}, {"member": "Hg", "r²SCAN": 1.286, "LDA": 1.279, "PBE0": 1.286, "ωB97M-V": 1.287, "Hartree–Fock": 1.294, "MP2": 1.286, "CCSD(T)": 1.288}, {"member": "Tl", "r²SCAN": 1.286, "LDA": 1.278, "PBE0": 1.285, "ωB97M-V": 1.286, "Hartree–Fock": 1.295, "MP2": 1.284, "CCSD(T)": 1.287}, {"member": "Pb", "r²SCAN": 1.294, "LDA": 1.286, "PBE0": 1.294, "ωB97M-V": 1.295, "Hartree–Fock": 1.304, "MP2": 1.293, "CCSD(T)": 1.295}, {"member": "Bi", "r²SCAN": 1.305, "LDA": 1.296, "PBE0": 1.304, "ωB97M-V": 1.305, "Hartree–Fock": 1.315, "MP2": 1.303, "CCSD(T)": 1.305}], "agreement": {"margin": 0.005, "all methods but Hartree–Fock": {"on_each_member's_sign": {"agree": 70, "disagree": 0}, "on_each_pair's_order": {"agree": 2300, "disagree": 0, "too_close_to_tell": 115}}, "all methods": {"on_each_member's_sign": {"agree": 70, "disagree": 0}, "on_each_pair's_order": {"agree": 2276, "disagree": 4, "too_close_to_tell": 135}}, "LDA against r²SCAN": {"on_each_member's_sign": {"agree": 70, "disagree": 0}, "on_each_pair's_order": {"agree": 2314, "disagree": 0, "too_close_to_tell": 101}, "mean_difference": -0.00754, "mean_absolute_difference_as_percent_of_the_mean_size": 0.7, "mean_absolute_difference_in_changes_between_members_as_percent_of_their_mean_size": 1.2}, "PBE0 against r²SCAN": {"on_each_member's_sign": {"agree": 70, "disagree": 0}, "on_each_pair's_order": {"agree": 2321, "disagree": 0, "too_close_to_tell": 94}, "mean_difference": -7.14e-05, "mean_absolute_difference_as_percent_of_the_mean_size": 0.0, "mean_absolute_difference_in_changes_between_members_as_percent_of_their_mean_size": 0.5}, "ωB97M-V against r²SCAN": {"on_each_member's_sign": {"agree": 70, "disagree": 0}, "on_each_pair's_order": {"agree": 2317, "disagree": 0, "too_close_to_tell": 98}, "mean_difference": 0.00116, "mean_absolute_difference_as_percent_of_the_mean_size": 0.1, "mean_absolute_difference_in_changes_between_members_as_percent_of_their_mean_size": 0.8}, "MP2 against r²SCAN": {"on_each_member's_sign": {"agree": 70, "disagree": 0}, "on_each_pair's_order": {"agree": 2312, "disagree": 0, "too_close_to_tell": 103}, "mean_difference": -0.000314, "mean_absolute_difference_as_percent_of_the_mean_size": 0.1, "mean_absolute_difference_in_changes_between_members_as_percent_of_their_mean_size": 1.1}, "CCSD(T) against r²SCAN": {"on_each_member's_sign": {"agree": 70, "disagree": 0}, "on_each_pair's_order": {"agree": 2309, "disagree": 0, "too_close_to_tell": 106}, "mean_difference": 0.00196, "mean_absolute_difference_as_percent_of_the_mean_size": 0.2, "mean_absolute_difference_in_changes_between_members_as_percent_of_their_mean_size": 1.1}, "Hartree–Fock against r²SCAN": {"on_each_member's_sign": {"agree": 70, "disagree": 0}, "on_each_pair's_order": {"agree": 2293, "disagree": 1, "too_close_to_tell": 121}, "mean_difference": 0.0115, "mean_absolute_difference_as_percent_of_the_mean_size": 1.0, "mean_absolute_difference_in_changes_between_members_as_percent_of_their_mean_size": 2.9}}}, {"quantity": "the closest approach at 100 eV less the ZBL formula's, in % of that", "methods_and_checks": [{"for": ["H", "He", "Li", "Be", "B", "C", "N", "O", "F", "Ne", "Na", "Mg", "Al", "Si", "P", "S", "Cl", "Ar", "K", "Ca", "Sc", "Ti", "V", "Cr", "Mn", "Fe", "Co", "Ni", "Cu", "Zn", "Ga", "Ge", "As", "Se", "Br", "Kr", "Rb", "Sr", "Y", "Zr", "Nb", "Mo", "Ru", "Rh", "Pd", "Ag", "Cd", "In", "Sn", "Sb", "Te", "I", "Xe", "Cs", "Ba", "La", "Lu", "Hf", "Ta", "W", "Re", "Os", "Ir", "Pt", "Au", "Hg", "Tl", "Pb", "Bi"], "about": "All-electron calculations in PySCF, spin-unrestricted, with scalar relativity (spin-free X2C), Gaussian nuclei, density fitting and no spin–orbit coupling. The basis is Dyall's uncontracted all-electron triple-zeta one, to which we added even-tempered diffuse functions, and d and f functions in its gaps. It has no counterpoise correction. Of the functionals, r²SCAN is the main one, and only ωB97M-V has a term for dispersion. At each distance r²SCAN searched the spins and the numbers of filled σ, π, δ and φ orbitals, in the like double-zeta basis, with real orbitals and the symmetry C2v. It moved one electron at a time, tried the neighbouring distances' configurations and orbitals, and tried opposite spins on the two atoms. The other methods ranked up to twelve of its configurations within 2 eV of its lowest, in that basis. Its own lowest few and each of theirs were then run in the triple-zeta basis, where each method gives its lowest. They all start from r²SCAN's orbitals, so they can miss a state that it puts higher or lacks, as where Hartree–Fock would part the two spins further, or slide into another of the same symmetry. No solution's stability was tested, so one may be a saddle point, and too high. For each free atom, up to eight within 2 eV were run in every method. A d-block atom was also run from every high-spin filling of its s and d orbitals, and of their hybrids. Under about 100 eV, Hartree–Fock then made a like search of its own for the pair, and gives the lower of its two results. MP2 and CCSD(T) weren't run on that search's states. The turning point of a head-on collision with that energy in the centre-of-mass frame, by interpolating each method's energies. MP2 and CCSD(T) freeze the inner shells of heavy pairs. Hartree–Fock has no correlation, so it's also tallied apart. Pairs of noble gases missed our check against 26 curves of 14 pairs, which were fitted to the scattering of fast beams between 1954 and 1974, and mostly come from one review (Leonas, Sov. Phys. Usp. 15, 266 (1973)). At the middles of those curves, from 0.4 to 78 eV, r²SCAN's closest approach is off by a mean 5.4% (the mark was 5%, the signed mean is +3.7% and the worst 13%), CCSD(T)'s by 5.4% and the ZBL formula's by 9.7%. In its changes between pairs, of a mean 0.61 Å, r²SCAN is off by 21% (the mark was a third), with the right sign in 219 of the 222 over 0.1 Å. Other pairs are unchecked."}, {"for": ["Tc"], "about": "All-electron calculations in PySCF, spin-unrestricted, with scalar relativity (spin-free X2C), Gaussian nuclei, density fitting and no spin–orbit coupling. The basis is Dyall's uncontracted all-electron triple-zeta one, to which we added even-tempered diffuse functions, and d and f functions in its gaps. It has no counterpoise correction. Of the functionals, r²SCAN is the main one, and only ωB97M-V has a term for dispersion. At each distance r²SCAN searched the spins and the numbers of filled σ, π, δ and φ orbitals, in the like double-zeta basis, with real orbitals and the symmetry C2v. It moved one electron at a time, tried the neighbouring distances' configurations and orbitals, and tried opposite spins on the two atoms. The other methods ranked up to twelve of its configurations within 2 eV of its lowest, in that basis. Its own lowest few and each of theirs were then run in the triple-zeta basis, where each method gives its lowest. They all start from r²SCAN's orbitals, so they can miss a state that it puts higher or lacks, as where Hartree–Fock would part the two spins further, or slide into another of the same symmetry. No solution's stability was tested, so one may be a saddle point, and too high. For each free atom, up to eight within 2 eV were run in every method. A d-block atom was also run from every high-spin filling of its s and d orbitals, and of their hybrids. Under about 100 eV, Hartree–Fock then made a like search of its own for the pair, and gives the lower of its two results. MP2 and CCSD(T) weren't run on that search's states. Since r²SCAN doesn't keep Tc's d⁵s², every method, with MP2 and CCSD(T), was also run under about 15 eV from the free atoms' Hartree–Fock orbitals, with Tc in that state and any spins opposed, and gives its lowest result. The turning point of a head-on collision with that energy in the centre-of-mass frame, by interpolating each method's energies. MP2 and CCSD(T) freeze the inner shells of heavy pairs. Hartree–Fock has no correlation, so it's also tallied apart. Pairs of noble gases missed our check against 26 curves of 14 pairs, which were fitted to the scattering of fast beams between 1954 and 1974, and mostly come from one review (Leonas, Sov. Phys. Usp. 15, 266 (1973)). At the middles of those curves, from 0.4 to 78 eV, r²SCAN's closest approach is off by a mean 5.4% (the mark was 5%, the signed mean is +3.7% and the worst 13%), CCSD(T)'s by 5.4% and the ZBL formula's by 9.7%. In its changes between pairs, of a mean 0.61 Å, r²SCAN is off by 21% (the mark was a third), with the right sign in 219 of the 222 over 0.1 Å. Other pairs are unchecked."}], "members": [{"member": "H", "r²SCAN": -4.1, "LDA": -4.4, "PBE0": -4.1, "ωB97M-V": -4.2, "Hartree–Fock": -3.7, "MP2": -4.2, "CCSD(T)": -4.2}, {"member": "He", "r²SCAN": 0.0, "LDA": -0.6, "PBE0": 0.0, "ωB97M-V": 0.0, "Hartree–Fock": 0.7, "MP2": 0.0, "CCSD(T)": 0.1}, {"member": "Li", "r²SCAN": 0.7, "LDA": 0.0, "PBE0": 0.7, "ωB97M-V": 0.7, "Hartree–Fock": 1.6, "MP2": 0.7, "CCSD(T)": 0.7}, {"member": "Be", "r²SCAN": -0.1, "LDA": -0.8, "PBE0": -0.1, "ωB97M-V": -0.1, "Hartree–Fock": 0.6, "MP2": -0.1, "CCSD(T)": 0.0}, {"member": "B", "r²SCAN": -2.1, "LDA": -2.8, "PBE0": -2.1, "ωB97M-V": -2.1, "Hartree–Fock": -1.3, "MP2": -2.2, "CCSD(T)": -2.1}, {"member": "C", "r²SCAN": -2.1, "LDA": -2.8, "PBE0": -2.1, "ωB97M-V": -2.0, "Hartree–Fock": -1.0, "MP2": -2.2, "CCSD(T)": -2.0}, {"member": "N", "r²SCAN": -1.9, "LDA": -2.7, "PBE0": -2.0, "ωB97M-V": -1.9, "Hartree–Fock": -0.8, "MP2": -1.8, "CCSD(T)": -1.7}, {"member": "O", "r²SCAN": -2.3, "LDA": -3.1, "PBE0": -2.4, "ωB97M-V": -2.2, "Hartree–Fock": -1.3, "MP2": -2.3, "CCSD(T)": -2.1}, {"member": "F", "r²SCAN": -1.9, "LDA": -2.6, "PBE0": -2.0, "ωB97M-V": -1.9, "Hartree–Fock": -1.2, "MP2": -1.9, "CCSD(T)": -1.8}, {"member": "Ne", "r²SCAN": -0.3, "LDA": -0.9, "PBE0": -0.3, "ωB97M-V": -0.2, "Hartree–Fock": 0.3, "MP2": -0.2, "CCSD(T)": -0.2}, {"member": "Na", "r²SCAN": -0.1, "LDA": -0.7, "PBE0": -0.2, "ωB97M-V": -0.1, "Hartree–Fock": 0.5, "MP2": -0.1, "CCSD(T)": -0.1}, {"member": "Mg", "r²SCAN": 0.0, "LDA": -0.6, "PBE0": 0.0, "ωB97M-V": 0.1, "Hartree–Fock": 0.6, "MP2": 0.0, "CCSD(T)": 0.0}, {"member": "Al", "r²SCAN": -0.7, "LDA": -1.3, "PBE0": -0.7, "ωB97M-V": -0.6, "Hartree–Fock": 0.1, "MP2": -0.8, "CCSD(T)": -0.7}, {"member": "Si", "r²SCAN": -0.4, "LDA": -1.1, "PBE0": -0.4, "ωB97M-V": -0.4, "Hartree–Fock": 0.3, "MP2": -0.5, "CCSD(T)": -0.4}, {"member": "P", "r²SCAN": 0.2, "LDA": -0.5, "PBE0": 0.2, "ωB97M-V": 0.2, "Hartree–Fock": 1.1, "MP2": 0.1, "CCSD(T)": 0.2}, {"member": "S", "r²SCAN": 1.0, "LDA": 0.3, "PBE0": 0.9, "ωB97M-V": 1.0, "Hartree–Fock": 1.9, "MP2": 1.0, "CCSD(T)": 1.1}, {"member": "Cl", "r²SCAN": 2.1, "LDA": 1.4, "PBE0": 2.0, "ωB97M-V": 2.1, "Hartree–Fock": 2.9, "MP2": 2.1, "CCSD(T)": 2.2}, {"member": "Ar", "r²SCAN": 4.2, "LDA": 3.4, "PBE0": 4.1, "ωB97M-V": 4.3, "Hartree–Fock": 5.2, "MP2": 4.3, "CCSD(T)": 4.4}, {"member": "K", "r²SCAN": 4.2, "LDA": 3.4, "PBE0": 4.1, "ωB97M-V": 4.3, "Hartree–Fock": 5.5, "MP2": 4.3, "CCSD(T)": 4.4}, {"member": "Ca", "r²SCAN": 3.6, "LDA": 2.9, "PBE0": 3.6, "ωB97M-V": 3.8, "Hartree–Fock": 5.1, "MP2": 3.9, "CCSD(T)": 4.1}, {"member": "Sc", "r²SCAN": 2.2, "LDA": 1.4, "PBE0": 2.2, "ωB97M-V": 2.4, "Hartree–Fock": 3.7, "MP2": 2.3, "CCSD(T)": 2.5}, {"member": "Ti", "r²SCAN": 1.0, "LDA": 0.1, "PBE0": 1.0, "ωB97M-V": 1.2, "Hartree–Fock": 2.5, "MP2": 1.0, "CCSD(T)": 1.3}, {"member": "V", "r²SCAN": 0.0, "LDA": -0.9, "PBE0": 0.0, "ωB97M-V": 0.1, "Hartree–Fock": 1.3, "MP2": -0.3, "CCSD(T)": 0.1}, {"member": "Cr", "r²SCAN": -0.7, "LDA": -1.7, "PBE0": -0.7, "ωB97M-V": -0.7, "Hartree–Fock": 0.6, "MP2": -0.7, "CCSD(T)": -0.6}, {"member": "Mn", "r²SCAN": -1.9, "LDA": -2.8, "PBE0": -1.8, "ωB97M-V": -1.7, "Hartree–Fock": 0.0, "MP2": -2.0, "CCSD(T)": -1.4}, {"member": "Fe", "r²SCAN": -3.5, "LDA": -4.2, "PBE0": -3.3, "ωB97M-V": -3.2, "Hartree–Fock": -1.7, "MP2": -3.3, "CCSD(T)": -3.0}, {"member": "Co", "r²SCAN": -4.6, "LDA": -5.3, "PBE0": -4.5, "ωB97M-V": -4.4, "Hartree–Fock": -3.0, "MP2": -4.7, "CCSD(T)": -4.3}, {"member": "Ni", "r²SCAN": -5.4, "LDA": -6.0, "PBE0": -5.3, "ωB97M-V": -5.2, "Hartree–Fock": -4.1, "MP2": -5.4, "CCSD(T)": -5.2}, {"member": "Cu", "r²SCAN": -5.5, "LDA": -5.9, "PBE0": -5.4, "ωB97M-V": -5.4, "Hartree–Fock": -4.9, "MP2": -5.5, "CCSD(T)": -5.4}, {"member": "Zn", "r²SCAN": -5.1, "LDA": -5.5, "PBE0": -5.0, "ωB97M-V": -4.9, "Hartree–Fock": -4.6, "MP2": -5.1, "CCSD(T)": -5.0}, {"member": "Ga", "r²SCAN": -5.3, "LDA": -5.8, "PBE0": -5.2, "ωB97M-V": -5.1, "Hartree–Fock": -4.6, "MP2": -5.4, "CCSD(T)": -5.2}, {"member": "Ge", "r²SCAN": -4.6, "LDA": -5.1, "PBE0": -4.5, "ωB97M-V": -4.5, "Hartree–Fock": -3.9, "MP2": -4.7, "CCSD(T)": -4.5}, {"member": "As", "r²SCAN": -3.6, "LDA": -4.2, "PBE0": -3.6, "ωB97M-V": -3.6, "Hartree–Fock": -2.9, "MP2": -3.7, "CCSD(T)": -3.6}, {"member": "Se", "r²SCAN": -2.5, "LDA": -3.1, "PBE0": -2.6, "ωB97M-V": -2.5, "Hartree–Fock": -1.8, "MP2": -2.6, "CCSD(T)": -2.5}, {"member": "Br", "r²SCAN": -1.1, "LDA": -1.7, "PBE0": -1.2, "ωB97M-V": -1.0, "Hartree–Fock": -0.4, "MP2": -1.0, "CCSD(T)": -0.9}, {"member": "Kr", "r²SCAN": 1.2, "LDA": 0.5, "PBE0": 1.1, "ωB97M-V": 1.2, "Hartree–Fock": 1.9, "MP2": 1.2, "CCSD(T)": 1.3}, {"member": "Rb", "r²SCAN": 1.7, "LDA": 1.0, "PBE0": 1.6, "ωB97M-V": 1.7, "Hartree–Fock": 2.7, "MP2": 1.7, "CCSD(T)": 1.9}, {"member": "Sr", "r²SCAN": 2.0, "LDA": 1.4, "PBE0": 2.0, "ωB97M-V": 2.2, "Hartree–Fock": 3.1, "MP2": 2.1, "CCSD(T)": 2.3}, {"member": "Y", "r²SCAN": 1.5, "LDA": 0.8, "PBE0": 1.4, "ωB97M-V": 1.6, "Hartree–Fock": 2.5, "MP2": 1.5, "CCSD(T)": 1.8}, {"member": "Zr", "r²SCAN": 1.0, "LDA": 0.2, "PBE0": 0.8, "ωB97M-V": 1.0, "Hartree–Fock": 2.0, "MP2": 0.9, "CCSD(T)": 1.1}, {"member": "Nb", "r²SCAN": 0.5, "LDA": -0.3, "PBE0": 0.4, "ωB97M-V": 0.4, "Hartree–Fock": 1.8, "MP2": 0.2, "CCSD(T)": 0.5}, {"member": "Mo", "r²SCAN": 0.2, "LDA": -0.7, "PBE0": 0.1, "ωB97M-V": 0.1, "Hartree–Fock": 1.7, "MP2": 0.0, "CCSD(T)": 0.2}, {"member": "Tc", "r²SCAN": -0.4, "LDA": -1.3, "PBE0": -0.5, "ωB97M-V": -0.4, "Hartree–Fock": 1.1, "MP2": -0.6, "CCSD(T)": -0.2}, {"member": "Ru", "r²SCAN": -0.9, "LDA": -1.6, "PBE0": -0.9, "ωB97M-V": -0.8, "Hartree–Fock": 0.3, "MP2": -1.0, "CCSD(T)": -0.7}, {"member": "Rh", "r²SCAN": -1.2, "LDA": -1.9, "PBE0": -1.2, "ωB97M-V": -1.1, "Hartree–Fock": -0.1, "MP2": -1.3, "CCSD(T)": -1.1}, {"member": "Pd", "r²SCAN": -1.2, "LDA": -1.7, "PBE0": -1.1, "ωB97M-V": -1.0, "Hartree–Fock": -0.4, "MP2": -1.2, "CCSD(T)": -1.0}, {"member": "Ag", "r²SCAN": -0.9, "LDA": -1.4, "PBE0": -0.8, "ωB97M-V": -0.7, "Hartree–Fock": -0.1, "MP2": -0.9, "CCSD(T)": -0.7}, {"member": "Cd", "r²SCAN": -0.5, "LDA": -1.0, "PBE0": -0.5, "ωB97M-V": -0.4, "Hartree–Fock": 0.1, "MP2": -0.5, "CCSD(T)": -0.4}, {"member": "In", "r²SCAN": -0.9, "LDA": -1.5, "PBE0": -0.9, "ωB97M-V": -0.8, "Hartree–Fock": -0.2, "MP2": -1.0, "CCSD(T)": -0.8}, {"member": "Sn", "r²SCAN": -0.5, "LDA": -1.1, "PBE0": -0.5, "ωB97M-V": -0.4, "Hartree–Fock": 0.2, "MP2": -0.6, "CCSD(T)": -0.5}, {"member": "Sb", "r²SCAN": 0.1, "LDA": -0.6, "PBE0": 0.0, "ωB97M-V": 0.1, "Hartree–Fock": 0.9, "MP2": -0.1, "CCSD(T)": 0.1}, {"member": "Te", "r²SCAN": 0.8, "LDA": 0.2, "PBE0": 0.8, "ωB97M-V": 0.9, "Hartree–Fock": 1.6, "MP2": 0.7, "CCSD(T)": 0.9}, {"member": "I", "r²SCAN": 1.9, "LDA": 1.3, "PBE0": 1.8, "ωB97M-V": 2.0, "Hartree–Fock": 2.7, "MP2": 1.8, "CCSD(T)": 2.0}, {"member": "Xe", "r²SCAN": 3.7, "LDA": 3.0, "PBE0": 3.6, "ωB97M-V": 3.7, "Hartree–Fock": 4.5, "MP2": 3.6, "CCSD(T)": 3.8}, {"member": "Cs", "r²SCAN": 3.8, "LDA": 3.1, "PBE0": 3.7, "ωB97M-V": 3.9, "Hartree–Fock": 4.9, "MP2": 4.0, "CCSD(T)": 4.1}, {"member": "Ba", "r²SCAN": 3.7, "LDA": 3.1, "PBE0": 3.7, "ωB97M-V": 3.9, "Hartree–Fock": 5.0, "MP2": 4.1, "CCSD(T)": 4.2}, {"member": "La", "r²SCAN": 2.8, "LDA": 2.0, "PBE0": 2.8, "ωB97M-V": 2.9, "Hartree–Fock": 4.4, "MP2": 3.3, "CCSD(T)": 3.5}, {"member": "Lu", "r²SCAN": -4.4, "LDA": -4.9, "PBE0": -4.3, "ωB97M-V": -4.1, "Hartree–Fock": -3.4, "MP2": -4.4, "CCSD(T)": -4.1}, {"member": "Hf", "r²SCAN": -4.3, "LDA": -4.9, "PBE0": -4.3, "ωB97M-V": -4.1, "Hartree–Fock": -3.3, "MP2": -4.4, "CCSD(T)": -4.1}, {"member": "Ta", "r²SCAN": -4.2, "LDA": -4.8, "PBE0": -4.2, "ωB97M-V": -4.0, "Hartree–Fock": -3.1, "MP2": -4.3, "CCSD(T)": -4.0}, {"member": "W", "r²SCAN": -4.0, "LDA": -4.8, "PBE0": -4.0, "ωB97M-V": -4.0, "Hartree–Fock": -2.7, "MP2": -4.3, "CCSD(T)": -4.0}, {"member": "Re", "r²SCAN": -4.1, "LDA": -4.9, "PBE0": -4.1, "ωB97M-V": -4.0, "Hartree–Fock": -2.7, "MP2": -4.4, "CCSD(T)": -4.0}, {"member": "Os", "r²SCAN": -4.1, "LDA": -4.8, "PBE0": -4.1, "ωB97M-V": -4.0, "Hartree–Fock": -2.9, "MP2": -4.4, "CCSD(T)": -4.0}, {"member": "Ir", "r²SCAN": -4.1, "LDA": -4.7, "PBE0": -4.1, "ωB97M-V": -3.9, "Hartree–Fock": -3.0, "MP2": -4.0, "CCSD(T)": -3.7}, {"member": "Pt", "r²SCAN": -3.8, "LDA": -4.3, "PBE0": -3.8, "ωB97M-V": -3.7, "Hartree–Fock": -3.0, "MP2": -3.7, "CCSD(T)": -3.6}, {"member": "Au", "r²SCAN": -3.1, "LDA": -3.6, "PBE0": -3.1, "ωB97M-V": -3.0, "Hartree–Fock": -2.3, "MP2": -3.1, "CCSD(T)": -2.9}, {"member": "Hg", "r²SCAN": -2.3, "LDA": -2.8, "PBE0": -2.3, "ωB97M-V": -2.3, "Hartree–Fock": -1.7, "MP2": -2.3, "CCSD(T)": -2.2}, {"member": "Tl", "r²SCAN": -2.5, "LDA": -3.0, "PBE0": -2.5, "ωB97M-V": -2.4, "Hartree–Fock": -1.8, "MP2": -2.6, "CCSD(T)": -2.4}, {"member": "Pb", "r²SCAN": -1.9, "LDA": -2.5, "PBE0": -2.0, "ωB97M-V": -1.9, "Hartree–Fock": -1.2, "MP2": -2.0, "CCSD(T)": -1.9}, {"member": "Bi", "r²SCAN": -1.2, "LDA": -1.9, "PBE0": -1.3, "ωB97M-V": -1.3, "Hartree–Fock": -0.5, "MP2": -1.4, "CCSD(T)": -1.2}], "agreement": {"margin": 0.5, "all methods but Hartree–Fock": {"on_each_member's_sign": {"agree": 50, "disagree": 0, "too_close_to_tell": 20}, "on_each_pair's_order": {"agree": 2066, "disagree": 0, "too_close_to_tell": 349}}, "all methods": {"on_each_member's_sign": {"agree": 40, "disagree": 8, "too_close_to_tell": 22}, "on_each_pair's_order": {"agree": 2013, "disagree": 3, "too_close_to_tell": 399}}, "LDA against r²SCAN": {"on_each_member's_sign": {"agree": 50, "disagree": 0, "too_close_to_tell": 20}, "on_each_pair's_order": {"agree": 2094, "disagree": 0, "too_close_to_tell": 321}, "mean_difference": -0.663, "mean_absolute_difference_as_percent_of_the_mean_size": 30.1, "mean_absolute_difference_in_changes_between_members_as_percent_of_their_mean_size": 4.9}, "PBE0 against r²SCAN": {"on_each_member's_sign": {"agree": 56, "disagree": 0, "too_close_to_tell": 14}, "on_each_pair's_order": {"agree": 2107, "disagree": 0, "too_close_to_tell": 308}, "mean_difference": -0.0171, "mean_absolute_difference_as_percent_of_the_mean_size": 2.3, "mean_absolute_difference_in_changes_between_members_as_percent_of_their_mean_size": 2.6}, "ωB97M-V against r²SCAN": {"on_each_member's_sign": {"agree": 56, "disagree": 0, "too_close_to_tell": 14}, "on_each_pair's_order": {"agree": 2097, "disagree": 0, "too_close_to_tell": 318}, "mean_difference": 0.0829, "mean_absolute_difference_as_percent_of_the_mean_size": 4.3, "mean_absolute_difference_in_changes_between_members_as_percent_of_their_mean_size": 3.4}, "MP2 against r²SCAN": {"on_each_member's_sign": {"agree": 56, "disagree": 0, "too_close_to_tell": 14}, "on_each_pair's_order": {"agree": 2101, "disagree": 0, "too_close_to_tell": 314}, "mean_difference": -0.0314, "mean_absolute_difference_as_percent_of_the_mean_size": 4.7, "mean_absolute_difference_in_changes_between_members_as_percent_of_their_mean_size": 5.0}, "CCSD(T) against r²SCAN": {"on_each_member's_sign": {"agree": 56, "disagree": 0, "too_close_to_tell": 14}, "on_each_pair's_order": {"agree": 2094, "disagree": 0, "too_close_to_tell": 321}, "mean_difference": 0.151, "mean_absolute_difference_as_percent_of_the_mean_size": 7.0, "mean_absolute_difference_in_changes_between_members_as_percent_of_their_mean_size": 5.2}, "Hartree–Fock against r²SCAN": {"on_each_member's_sign": {"agree": 46, "disagree": 1, "too_close_to_tell": 23}, "on_each_pair's_order": {"agree": 2046, "disagree": 0, "too_close_to_tell": 369}, "mean_difference": 0.979, "mean_absolute_difference_as_percent_of_the_mean_size": 44.4, "mean_absolute_difference_in_changes_between_members_as_percent_of_their_mean_size": 12.5}}}, {"quantity": "the closest approach at 1000 eV, in Å", "methods_and_checks": [{"for": ["H", "He", "Li", "Be", "B", "C", "N", "O", "F", "Ne", "Na", "Mg", "Al", "Si", "P", "S", "Cl", "Ar", "K", "Ca", "Sc", "Ti", "V", "Cr", "Mn", "Fe", "Co", "Ni", "Cu", "Zn", "Ga", "Ge", "As", "Se", "Br", "Kr", "Rb", "Sr", "Y", "Zr", "Nb", "Mo", "Ru", "Rh", "Pd", "Ag", "Cd", "In", "Sn", "Sb", "Te", "I", "Xe", "Cs", "Ba", "La", "Lu", "Hf", "Ta", "W", "Re", "Os", "Ir", "Pt", "Au", "Hg", "Tl", "Pb", "Bi"], "about": "All-electron calculations in PySCF, spin-unrestricted, with scalar relativity (spin-free X2C), Gaussian nuclei, density fitting and no spin–orbit coupling. The basis is Dyall's uncontracted all-electron triple-zeta one, to which we added even-tempered diffuse functions, and d and f functions in its gaps. It has no counterpoise correction. Of the functionals, r²SCAN is the main one, and only ωB97M-V has a term for dispersion. At each distance r²SCAN searched the spins and the numbers of filled σ, π, δ and φ orbitals, in the like double-zeta basis, with real orbitals and the symmetry C2v. It moved one electron at a time, tried the neighbouring distances' configurations and orbitals, and tried opposite spins on the two atoms. The other methods ranked up to twelve of its configurations within 2 eV of its lowest, in that basis. Its own lowest few and each of theirs were then run in the triple-zeta basis, where each method gives its lowest. They all start from r²SCAN's orbitals, so they can miss a state that it puts higher or lacks, as where Hartree–Fock would part the two spins further, or slide into another of the same symmetry. No solution's stability was tested, so one may be a saddle point, and too high. For each free atom, up to eight within 2 eV were run in every method. A d-block atom was also run from every high-spin filling of its s and d orbitals, and of their hybrids. Under about 100 eV, Hartree–Fock then made a like search of its own for the pair, and gives the lower of its two results. MP2 and CCSD(T) weren't run on that search's states. The turning point of a head-on collision with that energy in the centre-of-mass frame, by interpolating each method's energies. MP2 and CCSD(T) freeze the inner shells of heavy pairs. Hartree–Fock has no correlation, so it's also tallied apart. Pairs of noble gases missed our check against 26 curves of 14 pairs, which were fitted to the scattering of fast beams between 1954 and 1974, and mostly come from one review (Leonas, Sov. Phys. Usp. 15, 266 (1973)). At the middles of those curves, from 0.4 to 78 eV, r²SCAN's closest approach is off by a mean 5.4% (the mark was 5%, the signed mean is +3.7% and the worst 13%), CCSD(T)'s by 5.4% and the ZBL formula's by 9.7%. In its changes between pairs, of a mean 0.61 Å, r²SCAN is off by 21% (the mark was a third), with the right sign in 219 of the 222 over 0.1 Å. Other pairs are unchecked."}, {"for": ["Tc"], "about": "All-electron calculations in PySCF, spin-unrestricted, with scalar relativity (spin-free X2C), Gaussian nuclei, density fitting and no spin–orbit coupling. The basis is Dyall's uncontracted all-electron triple-zeta one, to which we added even-tempered diffuse functions, and d and f functions in its gaps. It has no counterpoise correction. Of the functionals, r²SCAN is the main one, and only ωB97M-V has a term for dispersion. At each distance r²SCAN searched the spins and the numbers of filled σ, π, δ and φ orbitals, in the like double-zeta basis, with real orbitals and the symmetry C2v. It moved one electron at a time, tried the neighbouring distances' configurations and orbitals, and tried opposite spins on the two atoms. The other methods ranked up to twelve of its configurations within 2 eV of its lowest, in that basis. Its own lowest few and each of theirs were then run in the triple-zeta basis, where each method gives its lowest. They all start from r²SCAN's orbitals, so they can miss a state that it puts higher or lacks, as where Hartree–Fock would part the two spins further, or slide into another of the same symmetry. No solution's stability was tested, so one may be a saddle point, and too high. For each free atom, up to eight within 2 eV were run in every method. A d-block atom was also run from every high-spin filling of its s and d orbitals, and of their hybrids. Under about 100 eV, Hartree–Fock then made a like search of its own for the pair, and gives the lower of its two results. MP2 and CCSD(T) weren't run on that search's states. Since r²SCAN doesn't keep Tc's d⁵s², every method, with MP2 and CCSD(T), was also run under about 15 eV from the free atoms' Hartree–Fock orbitals, with Tc in that state and any spins opposed, and gives its lowest result. The turning point of a head-on collision with that energy in the centre-of-mass frame, by interpolating each method's energies. MP2 and CCSD(T) freeze the inner shells of heavy pairs. Hartree–Fock has no correlation, so it's also tallied apart. Pairs of noble gases missed our check against 26 curves of 14 pairs, which were fitted to the scattering of fast beams between 1954 and 1974, and mostly come from one review (Leonas, Sov. Phys. Usp. 15, 266 (1973)). At the middles of those curves, from 0.4 to 78 eV, r²SCAN's closest approach is off by a mean 5.4% (the mark was 5%, the signed mean is +3.7% and the worst 13%), CCSD(T)'s by 5.4% and the ZBL formula's by 9.7%. In its changes between pairs, of a mean 0.61 Å, r²SCAN is off by 21% (the mark was a third), with the right sign in 219 of the 222 over 0.1 Å. Other pairs are unchecked."}], "members": [{"member": "H", "r²SCAN": 0.204, "LDA": 0.204, "PBE0": 0.204, "ωB97M-V": 0.204, "Hartree–Fock": 0.204, "MP2": 0.204, "CCSD(T)": 0.204}, {"member": "He", "r²SCAN": 0.285, "LDA": 0.285, "PBE0": 0.285, "ωB97M-V": 0.285, "Hartree–Fock": 0.286, "MP2": 0.285, "CCSD(T)": 0.285}, {"member": "Li", "r²SCAN": 0.335, "LDA": 0.334, "PBE0": 0.334, "ωB97M-V": 0.334, "Hartree–Fock": 0.335, "MP2": 0.334, "CCSD(T)": 0.334}, {"member": "Be", "r²SCAN": 0.372, "LDA": 0.371, "PBE0": 0.372, "ωB97M-V": 0.372, "Hartree–Fock": 0.372, "MP2": 0.372, "CCSD(T)": 0.372}, {"member": "B", "r²SCAN": 0.403, "LDA": 0.402, "PBE0": 0.402, "ωB97M-V": 0.403, "Hartree–Fock": 0.403, "MP2": 0.403, "CCSD(T)": 0.403}, {"member": "C", "r²SCAN": 0.43, "LDA": 0.429, "PBE0": 0.43, "ωB97M-V": 0.43, "Hartree–Fock": 0.431, "MP2": 0.43, "CCSD(T)": 0.43}, {"member": "N", "r²SCAN": 0.452, "LDA": 0.451, "PBE0": 0.452, "ωB97M-V": 0.453, "Hartree–Fock": 0.454, "MP2": 0.453, "CCSD(T)": 0.453}, {"member": "O", "r²SCAN": 0.47, "LDA": 0.469, "PBE0": 0.47, "ωB97M-V": 0.47, "Hartree–Fock": 0.471, "MP2": 0.47, "CCSD(T)": 0.471}, {"member": "F", "r²SCAN": 0.485, "LDA": 0.484, "PBE0": 0.485, "ωB97M-V": 0.486, "Hartree–Fock": 0.487, "MP2": 0.486, "CCSD(T)": 0.486}, {"member": "Ne", "r²SCAN": 0.5, "LDA": 0.499, "PBE0": 0.5, "ωB97M-V": 0.5, "Hartree–Fock": 0.501, "MP2": 0.5, "CCSD(T)": 0.5}, {"member": "Na", "r²SCAN": 0.513, "LDA": 0.512, "PBE0": 0.513, "ωB97M-V": 0.513, "Hartree–Fock": 0.514, "MP2": 0.513, "CCSD(T)": 0.513}, {"member": "Mg", "r²SCAN": 0.527, "LDA": 0.526, "PBE0": 0.527, "ωB97M-V": 0.527, "Hartree–Fock": 0.528, "MP2": 0.527, "CCSD(T)": 0.527}, {"member": "Al", "r²SCAN": 0.541, "LDA": 0.539, "PBE0": 0.541, "ωB97M-V": 0.541, "Hartree–Fock": 0.542, "MP2": 0.541, "CCSD(T)": 0.541}, {"member": "Si", "r²SCAN": 0.553, "LDA": 0.552, "PBE0": 0.553, "ωB97M-V": 0.553, "Hartree–Fock": 0.555, "MP2": 0.553, "CCSD(T)": 0.554}, {"member": "P", "r²SCAN": 0.565, "LDA": 0.564, "PBE0": 0.565, "ωB97M-V": 0.565, "Hartree–Fock": 0.567, "MP2": 0.566, "CCSD(T)": 0.566}, {"member": "S", "r²SCAN": 0.576, "LDA": 0.575, "PBE0": 0.576, "ωB97M-V": 0.577, "Hartree–Fock": 0.578, "MP2": 0.577, "CCSD(T)": 0.577}, {"member": "Cl", "r²SCAN": 0.586, "LDA": 0.585, "PBE0": 0.586, "ωB97M-V": 0.587, "Hartree–Fock": 0.588, "MP2": 0.587, "CCSD(T)": 0.587}, {"member": "Ar", "r²SCAN": 0.595, "LDA": 0.594, "PBE0": 0.595, "ωB97M-V": 0.596, "Hartree–Fock": 0.597, "MP2": 0.596, "CCSD(T)": 0.596}, {"member": "K", "r²SCAN": 0.601, "LDA": 0.6, "PBE0": 0.601, "ωB97M-V": 0.601, "Hartree–Fock": 0.603, "MP2": 0.602, "CCSD(T)": 0.602}, {"member": "Ca", "r²SCAN": 0.605, "LDA": 0.603, "PBE0": 0.605, "ωB97M-V": 0.605, "Hartree–Fock": 0.607, "MP2": 0.606, "CCSD(T)": 0.606}, {"member": "Sc", "r²SCAN": 0.607, "LDA": 0.605, "PBE0": 0.607, "ωB97M-V": 0.607, "Hartree–Fock": 0.609, "MP2": 0.607, "CCSD(T)": 0.608}, {"member": "Ti", "r²SCAN": 0.609, "LDA": 0.607, "PBE0": 0.608, "ωB97M-V": 0.609, "Hartree–Fock": 0.61, "MP2": 0.609, "CCSD(T)": 0.609}, {"member": "V", "r²SCAN": 0.61, "LDA": 0.609, "PBE0": 0.61, "ωB97M-V": 0.611, "Hartree–Fock": 0.612, "MP2": 0.611, "CCSD(T)": 0.611}, {"member": "Cr", "r²SCAN": 0.612, "LDA": 0.611, "PBE0": 0.612, "ωB97M-V": 0.613, "Hartree–Fock": 0.614}, {"member": "Mn", "r²SCAN": 0.614, "LDA": 0.613, "PBE0": 0.614, "ωB97M-V": 0.615, "Hartree–Fock": 0.616}, {"member": "Fe", "r²SCAN": 0.616, "LDA": 0.615, "PBE0": 0.616, "ωB97M-V": 0.616, "Hartree–Fock": 0.618}, {"member": "Co", "r²SCAN": 0.619, "LDA": 0.617, "PBE0": 0.619, "ωB97M-V": 0.619, "Hartree–Fock": 0.62}, {"member": "Ni", "r²SCAN": 0.623, "LDA": 0.621, "PBE0": 0.623, "ωB97M-V": 0.623, "Hartree–Fock": 0.624}, {"member": "Cu", "r²SCAN": 0.628, "LDA": 0.627, "PBE0": 0.628, "ωB97M-V": 0.628, "Hartree–Fock": 0.629}, {"member": "Zn", "r²SCAN": 0.636, "LDA": 0.634, "PBE0": 0.635, "ωB97M-V": 0.636, "Hartree–Fock": 0.636}, {"member": "Ga", "r²SCAN": 0.644, "LDA": 0.642, "PBE0": 0.644, "ωB97M-V": 0.644, "Hartree–Fock": 0.645}, {"member": "Ge", "r²SCAN": 0.652, "LDA": 0.651, "PBE0": 0.652, "ωB97M-V": 0.652, "Hartree–Fock": 0.654}, {"member": "As", "r²SCAN": 0.66, "LDA": 0.659, "PBE0": 0.66, "ωB97M-V": 0.661, "Hartree–Fock": 0.662}, {"member": "Se", "r²SCAN": 0.669, "LDA": 0.667, "PBE0": 0.668, "ωB97M-V": 0.669, "Hartree–Fock": 0.67}, {"member": "Br", "r²SCAN": 0.677, "LDA": 0.675, "PBE0": 0.677, "ωB97M-V": 0.677, "Hartree–Fock": 0.678, "MP2": 0.678, "CCSD(T)": 0.678}, {"member": "Kr", "r²SCAN": 0.685, "LDA": 0.684, "PBE0": 0.685, "ωB97M-V": 0.686, "Hartree–Fock": 0.687, "MP2": 0.686, "CCSD(T)": 0.686}, {"member": "Rb", "r²SCAN": 0.691, "LDA": 0.69, "PBE0": 0.691, "ωB97M-V": 0.692, "Hartree–Fock": 0.693, "MP2": 0.692, "CCSD(T)": 0.692}, {"member": "Sr", "r²SCAN": 0.696, "LDA": 0.695, "PBE0": 0.696, "ωB97M-V": 0.696, "Hartree–Fock": 0.698, "MP2": 0.697, "CCSD(T)": 0.697}, {"member": "Y", "r²SCAN": 0.699, "LDA": 0.698, "PBE0": 0.699, "ωB97M-V": 0.699, "Hartree–Fock": 0.701, "MP2": 0.7, "CCSD(T)": 0.7}, {"member": "Zr", "r²SCAN": 0.701, "LDA": 0.7, "PBE0": 0.701, "ωB97M-V": 0.702, "Hartree–Fock": 0.703, "MP2": 0.702, "CCSD(T)": 0.702}, {"member": "Nb", "r²SCAN": 0.703, "LDA": 0.701, "PBE0": 0.703, "ωB97M-V": 0.703, "Hartree–Fock": 0.705, "MP2": 0.703, "CCSD(T)": 0.704}, {"member": "Mo", "r²SCAN": 0.705, "LDA": 0.703, "PBE0": 0.704, "ωB97M-V": 0.705, "Hartree–Fock": 0.707, "MP2": 0.705, "CCSD(T)": 0.705}, {"member": "Tc", "r²SCAN": 0.706, "LDA": 0.704, "PBE0": 0.706, "ωB97M-V": 0.706, "Hartree–Fock": 0.708}, {"member": "Ru", "r²SCAN": 0.709, "LDA": 0.707, "PBE0": 0.708, "ωB97M-V": 0.709, "Hartree–Fock": 0.711}, {"member": "Rh", "r²SCAN": 0.712, "LDA": 0.71, "PBE0": 0.711, "ωB97M-V": 0.712, "Hartree–Fock": 0.714}, {"member": "Pd", "r²SCAN": 0.715, "LDA": 0.714, "PBE0": 0.715, "ωB97M-V": 0.716, "Hartree–Fock": 0.717}, {"member": "Ag", "r²SCAN": 0.72, "LDA": 0.718, "PBE0": 0.719, "ωB97M-V": 0.72, "Hartree–Fock": 0.722, "MP2": 0.719, "CCSD(T)": 0.72}, {"member": "Cd", "r²SCAN": 0.724, "LDA": 0.722, "PBE0": 0.724, "ωB97M-V": 0.725, "Hartree–Fock": 0.727}, {"member": "In", "r²SCAN": 0.728, "LDA": 0.726, "PBE0": 0.728, "ωB97M-V": 0.729, "Hartree–Fock": 0.731}, {"member": "Sn", "r²SCAN": 0.732, "LDA": 0.73, "PBE0": 0.732, "ωB97M-V": 0.733, "Hartree–Fock": 0.735}, {"member": "Sb", "r²SCAN": 0.736, "LDA": 0.734, "PBE0": 0.736, "ωB97M-V": 0.737, "Hartree–Fock": 0.74}, {"member": "Te", "r²SCAN": 0.74, "LDA": 0.738, "PBE0": 0.74, "ωB97M-V": 0.741, "Hartree–Fock": 0.744}, {"member": "I", "r²SCAN": 0.743, "LDA": 0.741, "PBE0": 0.743, "ωB97M-V": 0.744, "Hartree–Fock": 0.748}, {"member": "Xe", "r²SCAN": 0.746, "LDA": 0.744, "PBE0": 0.746, "ωB97M-V": 0.747, "Hartree–Fock": 0.751}, {"member": "Cs", "r²SCAN": 0.747, "LDA": 0.744, "PBE0": 0.747, "ωB97M-V": 0.748, "Hartree–Fock": 0.752, "MP2": 0.749, "CCSD(T)": 0.749}, {"member": "Ba", "r²SCAN": 0.746, "LDA": 0.743, "PBE0": 0.746, "ωB97M-V": 0.747, "Hartree–Fock": 0.751, "MP2": 0.748, "CCSD(T)": 0.748}, {"member": "La", "r²SCAN": 0.743, "LDA": 0.741, "PBE0": 0.743, "ωB97M-V": 0.744, "Hartree–Fock": 0.748, "MP2": 0.745, "CCSD(T)": 0.746}, {"member": "Lu", "r²SCAN": 0.734, "LDA": 0.733, "PBE0": 0.734, "ωB97M-V": 0.735, "Hartree–Fock": 0.736}, {"member": "Hf", "r²SCAN": 0.737, "LDA": 0.736, "PBE0": 0.737, "ωB97M-V": 0.738, "Hartree–Fock": 0.739}, {"member": "Ta", "r²SCAN": 0.741, "LDA": 0.739, "PBE0": 0.74, "ωB97M-V": 0.741, "Hartree–Fock": 0.742}, {"member": "W", "r²SCAN": 0.744, "LDA": 0.743, "PBE0": 0.744, "ωB97M-V": 0.744, "Hartree–Fock": 0.746}, {"member": "Re", "r²SCAN": 0.748, "LDA": 0.746, "PBE0": 0.748, "ωB97M-V": 0.748, "Hartree–Fock": 0.75}, {"member": "Os", "r²SCAN": 0.752, "LDA": 0.751, "PBE0": 0.752, "ωB97M-V": 0.752, "Hartree–Fock": 0.754}, {"member": "Ir", "r²SCAN": 0.757, "LDA": 0.755, "PBE0": 0.756, "ωB97M-V": 0.757, "Hartree–Fock": 0.758}, {"member": "Pt", "r²SCAN": 0.761, "LDA": 0.76, "PBE0": 0.761, "ωB97M-V": 0.762, "Hartree–Fock": 0.763}, {"member": "Au", "r²SCAN": 0.766, "LDA": 0.765, "PBE0": 0.766, "ωB97M-V": 0.767, "Hartree–Fock": 0.769}, {"member": "Hg", "r²SCAN": 0.772, "LDA": 0.77, "PBE0": 0.772, "ωB97M-V": 0.772, "Hartree–Fock": 0.774}, {"member": "Tl", "r²SCAN": 0.777, "LDA": 0.775, "PBE0": 0.777, "ωB97M-V": 0.777, "Hartree–Fock": 0.779}, {"member": "Pb", "r²SCAN": 0.782, "LDA": 0.78, "PBE0": 0.782, "ωB97M-V": 0.782, "Hartree–Fock": 0.784}, {"member": "Bi", "r²SCAN": 0.787, "LDA": 0.785, "PBE0": 0.787, "ωB97M-V": 0.787, "Hartree–Fock": 0.79}], "agreement": {"margin": 0.005, "all methods but Hartree–Fock": {"on_each_member's_sign": {"agree": 70, "disagree": 0}, "on_each_pair's_order": {"agree": 2315, "disagree": 0, "too_close_to_tell": 100}}, "all methods": {"on_each_member's_sign": {"agree": 70, "disagree": 0}, "on_each_pair's_order": {"agree": 2314, "disagree": 0, "too_close_to_tell": 101}}, "LDA against r²SCAN": {"on_each_member's_sign": {"agree": 70, "disagree": 0}, "on_each_pair's_order": {"agree": 2321, "disagree": 0, "too_close_to_tell": 94}, "mean_difference": -0.00147, "mean_absolute_difference_as_percent_of_the_mean_size": 0.2, "mean_absolute_difference_in_changes_between_members_as_percent_of_their_mean_size": 0.5}, "PBE0 against r²SCAN": {"on_each_member's_sign": {"agree": 70, "disagree": 0}, "on_each_pair's_order": {"agree": 2326, "disagree": 0, "too_close_to_tell": 89}, "mean_difference": -0.000157, "mean_absolute_difference_as_percent_of_the_mean_size": 0.0, "mean_absolute_difference_in_changes_between_members_as_percent_of_their_mean_size": 0.2}, "ωB97M-V against r²SCAN": {"on_each_member's_sign": {"agree": 70, "disagree": 0}, "on_each_pair's_order": {"agree": 2324, "disagree": 0, "too_close_to_tell": 91}, "mean_difference": 0.000371, "mean_absolute_difference_as_percent_of_the_mean_size": 0.1, "mean_absolute_difference_in_changes_between_members_as_percent_of_their_mean_size": 0.4}, "MP2 against r²SCAN": {"on_each_member's_sign": {"agree": 35, "disagree": 0}, "on_each_pair's_order": {"agree": 575, "disagree": 0, "too_close_to_tell": 20}, "mean_difference": 0.000543, "mean_absolute_difference_as_percent_of_the_mean_size": 0.1, "mean_absolute_difference_in_changes_between_members_as_percent_of_their_mean_size": 0.5}, "CCSD(T) against r²SCAN": {"on_each_member's_sign": {"agree": 35, "disagree": 0}, "on_each_pair's_order": {"agree": 576, "disagree": 0, "too_close_to_tell": 19}, "mean_difference": 0.000714, "mean_absolute_difference_as_percent_of_the_mean_size": 0.1, "mean_absolute_difference_in_changes_between_members_as_percent_of_their_mean_size": 0.5}, "Hartree–Fock against r²SCAN": {"on_each_member's_sign": {"agree": 70, "disagree": 0}, "on_each_pair's_order": {"agree": 2325, "disagree": 0, "too_close_to_tell": 90}, "mean_difference": 0.00197, "mean_absolute_difference_as_percent_of_the_mean_size": 0.3, "mean_absolute_difference_in_changes_between_members_as_percent_of_their_mean_size": 0.9}}}]}